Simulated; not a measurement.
{"material": "amorphous As₈Te₆₀S₃₂", "nominal_atomic_percent": {"As": 8.0, "S": 32.0, "Te": 60.0}, "how_its_cells_were_made": "A learned potential (a NEP) cooled 6 melts of about 100 atoms (starting temperature 1200 K) at 0.7 K/ps, under 0.3 GPa, and another, PET-MAD, annealed them. VASP, in r²SCAN+rVV10 without spin, then relaxed each glass's atoms and volume at 0 K. The melts were cooled under a load, which was chosen to bring six trial glasses near their measured densities. So fast a quench leaves more disorder than a real glass has, and the composition may really crystallise or unmix.", "cells": 6, "density": {"method": "The volume that VASP's r²SCAN+rVV10 gave after the learned potential's quench.", "known_error": "It was about 4% under the measured density in 32 chalcogenide glasses and films.", "g_per_cm3": 4.79}, "thermal_conductivity": {"method": "Calculated by the harmonic theory of Allen and Feldman, in r²SCAN+rVV10 without spin, by our plane-wave PAW DFT code. That relaxed each cell's atoms again at its volume, to 0.003 eV/Å, and found its force constants by perturbation theory, at 300 eV and Γ. They were interpolated to 4×4×4 wavevectors. The long-ranged forces of the Born charges are left out in every cell, where the filled and empty levels at that k-point, which may be a defect's, lie within 0.5 eV, and the levels there are smeared by 0.05 eV. A mode's diffusivity sums its couplings to the others by the heat flux, and we gave that sum's delta function a Gaussian's standard deviation of 0.32 to 0.33 meV, which is four spacings of the lower half of the modes. The modes have Bose–Einstein statistics, and the structure is frozen at every temperature. Anharmonicity, the long free paths of sound waves, any electrons' heat and a film's interfaces are left out.", "known_error": "It usually reads low, and it failed its check on changes. For about 35 chalcogenide glasses and films at room temperature, it gave a median of about 0.75 of the measured value, and 0.6 to 1.15 for eight in ten. Most bulk selenides read about 0.7, as did Ge₂Sb₂Te₅, the best-measured film, while one laboratory's films and two Te-rich glasses mostly read high. It followed the changes among bulk Ge–Ga–Se glasses, but among like tellurides it did worse than assuming none. Other temperatures are unchecked, and many such glasses soften or crystallise below 600 K.", "numerical_tests": "In tests on about ten chalcogenide cells, another k-point moved the value at 300 K by up to 4%, and the recommended 500 eV by about 1% at most. Leaving out the Born charges' forces lowered it by 2 to 6%. VASP's force constants, with our own sum, gave 7% more in one cell. Twice the atoms moved GeSe₂'s by −1 ± 3%.", "cautions": ["Some of these results are doubtful; see the notes after them."], "at_300_k_w_per_m_k": 0.144, "its_standard_error_over_the_cells": 0.002, "by_cell_at_300_k_w_per_m_k": {"1": 0.142, "2": 0.149, "3": 0.149, "4": 0.148, "5": 0.137, "6": 0.141}, "thermal_diffusivity_at_300_k_mm2_per_s": 0.118, "by_temperature_w_per_m_k": {"100 K": 0.135, "150 K": 0.14, "200 K": 0.143, "250 K": 0.144, "300 K": 0.144, "400 K": 0.145, "500 K": 0.145, "600 K": 0.145}, "notes_on_the_results": {"cautions": ["In cells 2, 3 and 6, some interpolated modes away from Γ are imaginary, and are left out."]}}, "minimum_thermal_conductivity": {"method": "Cahill and Pohl's formula, for comparison, with the speeds of sound from Voigt's averages of VASP's r²SCAN+rVV10 elastic constants. For those a learned potential proposed how the ions follow a strain.", "known_error": "It reads high. For about 35 chalcogenides, the value at 300 K was a median 1.3 times the measured one, and 1.1 to 2.1 for eight in ten. Such cells' Young's moduli average about 14% under the measured ones, so the speeds are probably a little low.", "longitudinal_and_transverse_speeds_km_per_s": [2.27, 1.21], "at_300_k_w_per_m_k": 0.25, "at_high_temperature_w_per_m_k": 0.26}, "thermodynamics": {"method": "Our harmonic sums over the same r²SCAN+rVV10 modes of our DFT code, at constant volume.", "known_error": "They weren't checked against measurements. They leave out anharmonicity, expansion, the glass transition and the configurational entropy.", "heat_capacity_j_per_g_k": {"100 K": 0.198, "150 K": 0.227, "200 K": 0.242, "250 K": 0.25, "300 K": 0.256, "400 K": 0.261, "500 K": 0.264, "600 K": 0.265}, "vibrational_entropy_at_300_k_j_per_k_and_mole_of_atoms": 44.8, "zero_point_energy_mev_per_atom": 24.5}, "vibrations": {"method": "Our sums over the same harmonic r²SCAN+rVV10 modes and Allen–Feldman diffusivities of our DFT code, with the cells pooled. A participation ratio is 1 where all atoms share a mode's energy equally.", "known_error": "They weren't checked against measurements. In four cells of various glasses, VASP's wavenumbers agreed within about 5 cm⁻¹ (root mean square). So small a cell describes the lowest band poorly, and overstates a localised mode's participation ratio.", "columns": ["per cent of the modes", "their mean diffusivity in mm²/s", "per cent of the conductivity at 300 K", "their mean participation ratio at Γ"], "by_wavenumber_per_cm": {"0 to 50": [21.6, 0.284, 54.7, 0.42], "50 to 100": [28.6, 0.131, 33.1, 0.37], "100 to 150": [18.1, 0.054, 8.4, 0.23], "150 to 200": [12.9, 0.024, 2.6, 0.12], "200 to 250": [2.3, 0.008, 0.2, 0.03], "250 to 300": [5.8, 0.013, 0.6, 0.04], "300 to 350": [6.1, 0.008, 0.4, 0.05], "350 to 400": [2.8, 0.005, 0.1, 0.04], "400 to 450": [0.3, 0.0, 0.0, 0.03], "450 to 500": [1.1, 0.0, 0.0, 0.02], "500 to 550": [0.3, 0.0, 0.0, 0.02]}}, "run_times": ["r²SCAN+rVV10 relaxation, perturbation theory and Allen–Feldman sums in our DFT code, 6 runs (100 atoms): 838 to 1,097 s each on 16 vCPUs (AMD EPYC, Intel Xeon)."]}